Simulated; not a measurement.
{"material": "amorphous SiO₂/largely crystalline HfO₂ with an oxide layer of 75% Sc and 25% Nb", "family": "dipole layers between amorphous silica and largely crystalline hafnia", "design": {"dopant": "Sc", "codopant": "Nb", "share": 25}, "added_cations_1e14_per_cm2": {"Nb": 1.81, "Sc": 5.44}, "method": "Learned potentials made this structure. NEP89 quenched the two films, and PET-MAD relaxed them, and then, with every mass set to 25 u, melted the middle of the stack at 5000 K, held it at 3200 K for 4.5 ps, cooled it to 1400 K in 9 ps and then to 100 K, and relaxed it. r²SCAN at 500 eV (PAW, Γ point, dipole correction) then relaxed it for up to 12 steps, towards 0.12 eV/Å. Atoms tagged 0 stayed where the potentials put them, and those tagged 2 moved as one body. The undoped stacks' and crystalline oxides' values were calculated beforehand in the DFT code, with the same PAW files. A threshold shift is the vacuum step of a blank, which is the same stack with a layer of HfO₂, less this stack's.", "check_against_measurements": "This method missed its check: for six elements, differences between mean shifts were 0.32 V off, where 0.25 was allowed and predicting no change gives 0.44. That supports a large change's direction, and not its size. The other quantities are unchecked. No measured shift was compared for Nb. Measured with Sc alone, in other stacks: −0.05 V for a whole film of its oxide, with fixed charge taken out (Adachi et al., ECS Transactions 11(4), 157, 2007).", "limits": "There is no silicon channel, gate metal or fixed charge, and the layer was put at the interface by hand. The potentials have no explicit long-range electrostatics. PET-MAD's energies favour large dipoles more than r²SCAN's do, so it probably exaggerates differences between layers. The slab's free faces can set its gap. The melt's height is fixed by an assumed volume for each oxide, which the added thickness mostly repeats.", "note": "This is one small glass. Its step scatters from glass to glass by 0.6 to 1.2 V, depending on the layer, so only the mean of many is a prediction. A state's shares are as the DFT code divides it among the atoms, and another division would give other shares.", "zero_of_the_shifts": "The blank only adds HfO₂ to HfO₂, which should shift nothing, yet its vacuum step lies 0.26 ± 0.05 V from that of the stack with no layer, for an unknown cause. So the zero of these shifts is unsure by about that much, and those from the blank were mostly more negative than the measured ones. This layer's mean shift is negative from the blank and positive from the stack with no layer, so the calculation doesn't show which way it moves a threshold.", "threshold_shift_of_all_cells_V": {"mean": -0.209, "standard_error": 0.058, "cells": 128, "mean_from_the_stack_with_no_layer": 0.055}, "r2SCAN": {"vacuum_step_hafnia_less_silica_eV": -1.389, "slab_gap_eV": 3.767, "highest_filled_state_shares": {"O": 0.94, "Si": 0.0, "Hf": 0.05, "Nb": 0.0, "Sc": 0.0}, "lowest_empty_state_shares": {"O": 0.32, "Si": 0.0, "Hf": 0.06, "Nb": 0.55, "Sc": 0.07}, "threshold_shift_V": -0.388, "largest_force_left_eV_per_angstrom": 0.092, "dopants": {"Nb": {"effective_coordination_number": 5.15, "oxygen_bond_angstrom": 1.954, "share_of_its_oxygens_on_Si": 0.27, "share_of_its_oxygens_on_Hf": 0.55}, "Sc": {"effective_coordination_number": 5.17, "oxygen_bond_angstrom": 2.094, "share_of_its_oxygens_on_Si": 0.5, "share_of_its_oxygens_on_Hf": 0.58}}, "Si_O_Si_bridges": 37, "oxygens_on_one_Si": 22, "O_O_bonds": 0}, "structure_from_the_learned_potentials": {"cell_angstrom": [10.5, 10.5, 30.0], "elements": "O O Si O Si Si Si O O O O Si O O O O O O O Si O Si O Si O Si Si O O Si O Si O O O O O Si O O Si O Si Si O O Si O O O O Si Si O O O Si O Si O O O O O O O O Si O Si Si O O O O O Hf O O Hf Hf Hf O O Hf O O O O O Hf O O Hf Hf Hf Hf O O O O O Hf O Hf O O O Hf O O O O O O O Hf Hf Hf Hf Hf O Hf Hf O O O O O O Hf O O Hf O O O Hf O O Hf O O O O Nb Sc O O Sc Sc O O Sc O Sc O O O Sc O O Nb O O O", "tags": "1010111001001001011010101001001001000011101110100000010011100111011000101121211111112112222112121211112112212112222211111121211111112111122111111111111111111111111111", "positions_angstrom": [[3.496, 1.23, 10.276], [4.858, 1.587, 7.952], [4.992, 6.838, 9.841], [4.294, 5.002, 7.03], [9.921, 1.253, 11.217], [2.531, 0.564, 11.401], [1.588, 0.776, 17.154], [9.667, 4.363, 6.434], [8.791, 8.791, 8.578], [1.014, 1.092, 11.209], [9.619, 6.216, 8.098], [8.195, 3.984, 7.055], [3.287, 6.242, 13.282], [8.882, 0.385, 5.483], [7.023, 5.058, 6.699], [9.544, 2.774, 10.846], [2.601, 3.229, 6.219], [2.577, 9.455, 11.403], [7.051, 3.715, 10.956], [2.325, 1.642, 6.319], [5.304, 1.723, 18.079], [7.65, 1.052, 6.329], [4.242, 4.332, 17.361], [9.894, 7.629, 8.834], [7.024, 9.554, 12.378], [5.708, 5.776, 7.287], [1.197, 8.036, 6.558], [4.647, 2.27, 15.531], [0.794, 8.129, 8.156], [0.125, 5.529, 7.004], [8.333, 7.33, 12.275], [8.999, 10.402, 8.584], [2.305, 1.253, 7.922], [4.088, 5.928, 10.82], [0.942, 1.291, 5.577], [7.701, 0.554, 7.881], [5.988, 5.991, 8.875], [3.509, 1.893, 8.829], [5.936, 7.254, 13.29], [6.007, 7.77, 10.718], [3.75, 5.043, 12.131], [0.524, 9.231, 5.706], [6.787, 7.956, 12.154], [6.356, 8.127, 17.275], [0.03, 0.792, 16.611], [8.339, 3.732, 8.652], [4.122, 3.83, 15.783], [3.242, 3.494, 8.839], [4.696, 9.592, 7.395], [5.389, 7.23, 6.625], [7.774, 2.646, 6.276], [4.857, 0.524, 6.694], [4.173, 8.086, 7.303], [9.118, 5.253, 10.767], [3.883, 7.493, 8.797], [3.593, 0.827, 5.71], [8.5, 3.856, 10.259], [1.835, 2.161, 17.926], [9.586, 6.552, 11.559], [1.544, 5.079, 7.664], [6.196, 0.616, 5.796], [5.003, 4.073, 12.486], [3.13, 1.096, 12.818], [10.203, 7.518, 10.417], [0.556, 6.672, 5.938], [9.213, 0.322, 10.107], [2.666, 3.966, 15.135], [10.387, 0.167, 6.063], [2.803, 8.039, 6.442], [2.924, 4.26, 7.434], [6.564, 3.592, 12.502], [10.269, 0.291, 7.674], [2.464, 2.82, 21.784], [8.371, 1.029, 21.721], [5.975, 4.462, 22.693], [5.868, 0.241, 14.562], [1.7, 6.208, 23.67], [0.266, 7.969, 20.275], [7.985, 0.862, 17.732], [1.235, 6.237, 20.008], [3.797, 6.359, 18.208], [1.23, 9.876, 19.94], [8.56, 9.199, 14.719], [7.66, 6.37, 20.214], [9.385, 0.959, 23.448], [4.866, 9.689, 21.254], [7.506, 9.751, 20.122], [5.973, 0.961, 22.7], [8.171, 2.709, 23.794], [3.03, 7.96, 23.631], [6.863, 6.214, 22.075], [7.436, 3.364, 16.236], [9.412, 2.85, 18.707], [1.7, 9.705, 23.673], [3.947, 7.937, 21.736], [6.863, 2.71, 22.075], [1.514, 2.654, 19.871], [8.169, 6.203, 23.79], [9.643, 6.076, 18.602], [2.411, 6.129, 21.787], [8.932, 6.174, 15.629], [8.4, 8.084, 21.747], [9.387, 4.46, 23.435], [0.978, 8.796, 14.038], [5.278, 3.374, 19.025], [3.026, 0.957, 23.621], [10.448, 2.701, 22.732], [5.966, 9.649, 16.852], [6.863, 9.711, 22.078], [8.365, 4.379, 21.648], [1.113, 6.436, 15.306], [8.168, 9.705, 23.801], [10.448, 6.207, 22.734], [10.447, 9.705, 22.743], [5.972, 7.961, 22.702], [0.66, 4.454, 24.508], [3.965, 4.495, 21.822], [3.925, 0.92, 21.754], [3.9, 0.476, 14.447], [8.445, 4.507, 19.564], [7.168, 5.115, 15.381], [7.939, 8.294, 17.728], [9.385, 7.96, 23.444], [8.727, 8.084, 19.683], [3.028, 4.461, 23.62], [4.942, 6.208, 21.25], [2.992, 7.477, 19.759], [9.771, 9.814, 18.911], [2.766, 0.928, 20.107], [4.913, 2.717, 21.099], [6.302, 1.125, 16.492], [2.352, 9.535, 21.744], [0.66, 0.96, 24.517], [9.052, 9.783, 16.641], [0.548, 4.384, 20.256], [10.422, 4.101, 16.389], [3.503, 4.461, 19.751], [1.699, 2.706, 23.668], [0.659, 7.954, 24.515], [5.449, 7.458, 18.429], [8.693, 1.006, 19.663], [6.326, 7.059, 16.021], [0.235, 1.14, 20.295], [6.735, 4.614, 18.57], [7.229, 2.631, 20.066], [7.654, 0.396, 13.579], [9.848, 7.682, 14.412], [5.123, 4.954, 15.092], [6.83, 2.035, 12.929], [1.941, 8.592, 15.886], [1.61, 4.964, 13.842], [1.826, 9.89, 18.022], [3.463, 7.331, 16.492], [9.197, 2.468, 16.737], [2.362, 4.25, 12.16], [4.662, 7.091, 14.759], [3.571, 8.906, 14.271], [0.169, 6.396, 12.768], [2.481, 0.32, 15.863], [2.28, 8.152, 12.774], [9.279, 0.827, 12.651], [8.192, 1.024, 15.367], [0.04, 5.856, 16.797], [10.459, 8.321, 16.474], [1.675, 6.002, 18.025], [7.419, 4.532, 13.516]]}, "structure_after_r2SCAN": {"cell_angstrom": [10.5, 10.5, 30.0], "elements": "O O Si O Si Si Si O O O O Si O O O O O O O Si O Si O Si O Si Si O O Si O Si O O O O O Si O O Si O Si Si O O Si O O O O Si Si O O O Si O Si O O O O O O O O Si O Si Si O O O O O Hf O O Hf Hf Hf O O Hf O O O O O Hf O O Hf Hf Hf Hf O O O O O Hf O Hf O O O Hf O O O O O O O Hf Hf Hf Hf Hf O Hf Hf O O O O O O Hf O O Hf O O O Hf O O Hf O O O O Nb Sc O O Sc Sc O O Sc O Sc O O O Sc O O Nb O O O", "tags": "1010111001001001011010101001001001000011101110100000010011100111011000101121211111112112222112121211112112212112222211111121211111112111122111111111111111111111111111", "positions_angstrom": [[3.412, 1.238, 10.279], [4.858, 1.587, 7.952], [4.945, 6.797, 9.834], [4.294, 5.002, 7.03], [9.769, 1.307, 11.25], [2.372, 0.648, 11.385], [1.222, 0.766, 17.081], [9.667, 4.363, 6.434], [8.791, 8.791, 8.578], [0.873, 1.248, 11.247], [9.619, 6.216, 8.098], [8.195, 3.984, 7.055], [3.048, 6.276, 13.192], [8.882, 0.385, 5.483], [7.023, 5.058, 6.699], [9.332, 2.823, 10.92], [2.601, 3.229, 6.219], [2.334, 9.537, 11.386], [6.834, 3.738, 10.886], [2.325, 1.642, 6.319], [4.923, 1.727, 18.004], [7.65, 1.052, 6.329], [3.837, 4.348, 17.302], [9.894, 7.629, 8.834], [6.798, 9.59, 12.336], [5.708, 5.776, 7.287], [1.197, 8.036, 6.558], [4.3, 2.285, 15.493], [0.794, 8.129, 8.156], [0.125, 5.529, 7.004], [8.171, 7.402, 12.268], [8.999, 10.402, 8.584], [2.305, 1.253, 7.922], [3.986, 5.906, 10.77], [0.942, 1.291, 5.577], [7.701, 0.554, 7.881], [5.988, 5.991, 8.875], [3.509, 1.893, 8.829], [5.753, 7.287, 13.318], [5.902, 7.748, 10.727], [3.532, 5.053, 12.063], [0.524, 9.231, 5.706], [6.603, 7.985, 12.177], [5.948, 8.155, 17.237], [-0.337, 0.773, 16.55], [8.339, 3.732, 8.652], [3.766, 3.842, 15.724], [3.242, 3.494, 8.839], [4.696, 9.592, 7.395], [5.389, 7.23, 6.625], [7.774, 2.646, 6.276], [4.857, 0.524, 6.694], [4.173, 8.086, 7.303], [8.855, 5.319, 10.733], [3.883, 7.493, 8.797], [3.593, 0.827, 5.71], [8.316, 3.88, 10.258], [1.424, 2.154, 17.858], [9.387, 6.578, 11.531], [1.544, 5.079, 7.664], [6.196, 0.616, 5.796], [4.752, 4.047, 12.434], [2.976, 1.161, 12.802], [10.135, 7.507, 10.432], [0.556, 6.672, 5.938], [9.177, 0.346, 10.1], [2.323, 3.976, 15.056], [10.387, 0.167, 6.063], [2.803, 8.039, 6.442], [2.924, 4.26, 7.434], [6.32, 3.6, 12.429], [10.269, 0.291, 7.674], [1.989, 2.793, 21.726], [7.886, 1.022, 21.661], [5.486, 4.448, 22.628], [5.589, 0.294, 14.484], [1.212, 6.195, 23.605], [-0.193, 7.957, 20.232], [7.607, 0.861, 17.674], [0.792, 6.236, 19.945], [3.398, 6.372, 18.162], [0.794, 9.869, 19.862], [8.245, 9.228, 14.662], [7.219, 6.365, 20.155], [8.897, 0.946, 23.382], [4.393, 9.676, 21.186], [7.062, 9.75, 20.063], [5.485, 0.948, 22.635], [7.683, 2.696, 23.729], [2.541, 7.946, 23.566], [6.374, 6.201, 22.01], [7.093, 3.386, 16.204], [9.005, 2.846, 18.682], [1.212, 9.692, 23.608], [3.469, 7.927, 21.677], [6.375, 2.697, 22.01], [1.067, 2.66, 19.798], [7.681, 6.19, 23.725], [9.214, 6.054, 18.519], [1.942, 6.125, 21.73], [8.576, 6.181, 15.542], [7.899, 8.071, 21.692], [8.899, 4.447, 23.37], [0.678, 8.757, 13.98], [4.826, 3.35, 18.964], [2.537, 0.944, 23.556], [9.96, 2.688, 22.666], [5.567, 9.665, 16.76], [6.375, 9.698, 22.013], [7.877, 4.37, 21.585], [0.776, 6.423, 15.263], [7.68, 9.692, 23.735], [9.959, 6.194, 22.669], [9.959, 9.692, 22.678], [5.484, 7.948, 22.636], [0.172, 4.441, 24.442], [3.477, 4.48, 21.76], [3.44, 0.902, 21.692], [3.614, 0.466, 14.44], [7.992, 4.513, 19.503], [6.819, 5.122, 15.325], [7.531, 8.321, 17.682], [8.897, 7.946, 23.378], [8.279, 8.088, 19.64], [2.539, 4.448, 23.554], [4.468, 6.19, 21.169], [2.547, 7.484, 19.707], [9.353, 9.809, 18.858], [2.314, 0.915, 20.026], [4.44, 2.702, 21.034], [5.962, 1.159, 16.432], [1.885, 9.538, 21.686], [0.172, 0.946, 24.452], [8.69, 9.784, 16.595], [0.102, 4.392, 20.212], [10.062, 4.102, 16.361], [3.003, 4.42, 19.691], [1.211, 2.693, 23.603], [0.17, 7.941, 24.45], [5.027, 7.509, 18.393], [8.261, 1.007, 19.619], [5.96, 7.045, 16.022], [-0.204, 1.132, 20.247], [6.274, 4.61, 18.529], [6.775, 2.621, 20.004], [7.408, 0.429, 13.538], [9.512, 7.683, 14.339], [4.785, 4.952, 15.04], [6.607, 2.052, 12.851], [1.584, 8.565, 15.844], [1.334, 5.002, 13.742], [1.421, 9.874, 17.946], [3.112, 7.319, 16.428], [8.858, 2.474, 16.7], [2.123, 4.305, 12.061], [4.358, 7.117, 14.711], [3.274, 8.904, 14.226], [-0.09, 6.35, 12.763], [2.123, 0.324, 15.796], [2.027, 8.193, 12.717], [9.079, 0.847, 12.651], [7.884, 1.059, 15.329], [-0.337, 5.864, 16.736], [10.09, 8.302, 16.407], [1.27, 6.052, 17.964], [7.137, 4.549, 13.465]]}, "run_times": ["melt and quench of 2 cells with the learned potential PET-MAD, 64 runs (166 atoms): 2,977 to 4,756 s each on 4 vCPUs (AMD EPYC, Intel Xeon).", "r²SCAN relaxation, 128 runs (166 atoms): 106 to 1,069 s each on 16 vCPUs (AMD EPYC, Intel Xeon).", "HSE06 single point, 4 runs (166 atoms): 467 to 502 s each on 16 vCPUs (AMD EPYC)."]}